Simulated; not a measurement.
{"formula": "Ba3Sc4O9", "space_group": "R-3m", "property": "vacancy", "of": {"defect": "Sc vacancy", "site": ["Sc", "6c", 0, 0, 0.1577], "charge": 0}, "method": {"name": "r²SCAN supercell, relaxed in a fixed cell", "program": "dft", "known_error": "In 25 pure metals the vacancy's energy was 0.3 eV from the measured one on average and up to 1.1 eV off, and five vacancies other than O's in compounds with a gap were 0.2 to 1.1 eV too low; no alloy or metallic compound was checked, and of magnetic compounds only two oxides, whose O vacancies were 0.3 and 0.9 eV too high."}, "notes": ["It is in a supercell of 64 atoms that repeats every 10.4 Å.", "In the compound the chemical potential of Sc is at most its element's, and wherever it is lower, the vacancy costs less by as much.", "Only the neutral defect was calculated, though in a crystal with a gap a charged one may cost less.", "An element's sites are numbered in the order in which the structure lists them.", "The remaining notes are on the crystal's structure and ground state.", "The gap in r²SCAN is typically 20 to 30% too narrow, by our tests."], "caution": "Some of these results are doubtful; see the notes after them.", "structure": {"cell": {"a": 5.789, "c": 23.816}, "sites": [["Ba", "3a", 0, 0, 0], ["Ba", "6c", 0, 0, 0.4211], ["Sc", "6c", 0, 0, 0.1577], ["Sc", "6c", 0, 0, 0.2821], ["O", "9e", 0.5, 0, 0], ["O", "18h", 0.1614, 0.8386, 0.7769]], "relaxed_in": "r²SCAN", "starting_structure": "a calculated one, made by putting other elements into a structure from the Materials Project or the Crystallography Open Database and relaxing it with the learned potential PET-OMat"}, "values": {"formation_energy_with_its_atom_put_in_its_element_eV": 12.52, "the_same_with_no_atom_moved_eV": 14.59, "element_as": "hcp Sc (space group P6_3/mmc, ferromagnetic in r²SCAN, unlike the real metal; the moments lower that metal by about 40 meV per Sc atom)", "change_of_net_moment_muB": 1.0}, "ground_state": {"method": "r²SCAN", "program": "dft", "energy_above_hull_meV_per_atom": 0, "magnetic_order": "none"}, "notes_on_the_results": {"notes": ["Those differ slightly, which adds to the error of any difference between the runs, and can by itself fail a check.", "Of the sites that DFT relaxed, the cheapest is Sc1.", "Relaxing moves the nearest atoms: 6 O by between 0.64 Å inwards and 0.36 Å outwards. That counts only the distance from the site, and the whole move is up to 1.68 Å. The distances that shorten by 0.4 Å or more, to under 3.6 Å, are 1 Ba–O from 3.14 to 2.70 Å, 1 O–O from 2.99 to 1.33 Å, 2 O–Sc from 4.70 to 3.28 Å, 1 O–O from 3.95 to 3.20 Å, 1 O–O from 4.27 to 3.36 Å and 1 O–O from 5.01 to 3.40 Å.", "The crystal's gap in r²SCAN is 3.97 eV, and the vacancy leaves 1.0 empty states in it, about 1.1 eV above the valence band. Its filled levels lie up to about 0.1 eV above the valence band.", "Many real oxides, nitrides and halides trap a hole on one or two anions beside a cation's vacancy, and a functional without exact exchange tends to spread it. So such a vacancy's empty levels may lie much deeper in the gap, and nothing here shows that it is a shallow acceptor.", "The vacancy is set against the supercell relaxed without it, which lies 0.02 eV under the undistorted crystal. A learned potential (PET-OMat) gave DFT its first guesses. It also pushed the atoms around this vacancy to look for other minima, and the lowest that it reached in that way led DFT to a higher form. 11 further starting structures for DFT had a new bond between two of the vacancy's anions, or one anion moved into the empty site. One of the second kind gave the lowest form. Its lead over the other forms may include the crystal's own gain. Also relaxed: Sc1 from a starting structure with bonded anions, 0.09 eV higher (its largest move is O's 0.89 Å and its shortest new contact is O–O at 1.34 Å); Sc1 from a pushed guess, 0.34 eV higher (its largest move is O's 1.54 Å and its shortest new contact is O–O at 1.49 Å); Sc2 from a starting structure with bonded anions, 0.42 eV higher (its largest move is O's 1.38 Å and its shortest new contact is O–O at 1.33 Å); Sc2 from a starting structure with an anion in the empty site, 0.58 eV higher; Sc1 from a starting structure with bonded anions, 0.61 eV higher; Sc2 from a pushed guess, 0.64 eV higher; Sc1 from a starting structure with an anion in the empty site, 0.73 eV higher; Sc2 from its first guess, 1.12 eV higher; Sc2 from a starting structure with bonded anions, 1.15 eV higher; Sc1 from its first guess, 1.17 eV higher; Sc1 from a starting structure with bonded anions, 1.47 eV higher."]}, "run_times": {"this_property": ["The learned potential PET-OMat, relaxations of a supercell with a vacancy (63 atoms, 2 defect positions): 65 s on 16 vCPUs (AMD EPYC).", "r²SCAN relaxation in a fixed cell, 33 runs (9 k-points): from 17 s (63 atoms, 5 steps) to 2.2 min (63 atoms, spin-polarised, 15 steps) on 16 vCPUs, summing to 34 min.", "r²SCAN single point, 39 runs: from 21 s (63 atoms, 9 k-points, spin-polarised) to 79 s (63 atoms, 3×3×3 k-mesh, spin-polarised) on 16 vCPUs, summing to 23 min.", "r²SCAN single point, 2 runs (16 atoms): 5 s (36 k-points) and 7 s (108 k-points) on 4 vCPUs (AMD EPYC).", "r²SCAN single point, 4 runs (63 atoms, 9 k-points, spin-polarised): 94 s to 1.9 min each on 16 vCPUs (AMD EPYC), summing to 7.1 min.", "Together these used 17 vCPU-hours.", "Its runs, timed or not, include those on the perfect crystal, but not any shared ones behind its element's energy."]}}